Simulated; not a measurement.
{"formula": "La2TiIr4Ge3", "space_group": "P-4m2", "property": "relaxed structure and formation energy", "method": {"name": "r²SCAN", "program": "dft", "known_error": "On alloys and other crystals with few anions or none in our tests, it missed measured formation enthalpies by 0.05 eV per atom and volumes by 1.5% on average. Its competing phases and elements may have used any of our builds. Put on one zero, their energies agreed within 0.13 meV per atom in nine of ten, but about one magnetic run in fifty ended in another state."}, "notes": ["A learned potential took the relaxation's first steps, and DFT finished it. No distortion of lower symmetry was looked for, except any that an order of spins or orbitals brings, so the crystal may be unstable against one.", "The values with spin–orbit coupling rest on a further run, with no atom moved. All the others leave it out.", "The hull is built from a list of measured and predicted phases of these elements, in the same method. Most of those were relaxed by a learned potential and then loosely by DFT, which in a few left the potential's cell as it was.", "In our tests the cohesive energies of 22 transition metals missed by 0.4 eV per atom on average, and a compound carries its elements' errors in proportion.", "The states at the Fermi level are averaged over about 0.1 eV.", "A label such as Ir1 counts that element's sites, in the structure's order.", "Our list of phases has no other structure of this formula, so none was compared."], "structure": {"cell": {"a": 4.194, "c": 10.692}, "sites": [["La", "2g", 0, 0.5, 0.2542], ["Ti", "1a", 0, 0, 0], ["Ir", "1c", 0.5, 0.5, 0.5], ["Ir", "1d", 0, 0, 0.5], ["Ir", "2g", 0, 0.5, 0.8619], ["Ge", "1b", 0.5, 0.5, 0], ["Ge", "2g", 0, 0.5, 0.6258]], "relaxed_in": "r²SCAN", "before_relaxation": {"source": "a calculated one from the Alexandria database", "space_group": "P-4m2", "cell": {"a": 4.216, "c": 10.759}, "sites": [["La", "2g", 0, 0.5, 0.2539], ["Ti", "1a", 0, 0, 0], ["Ir", "1c", 0.5, 0.5, 0.5], ["Ir", "1d", 0, 0, 0.5], ["Ir", "2g", 0, 0.5, 0.8617], ["Ge", "1b", 0.5, 0.5, 0], ["Ge", "2g", 0, 0.5, 0.6268]]}}, "values": {"formation_energy_eV_per_atom": -0.908, "energy_above_hull_meV_per_atom": 8, "cohesive_energy_eV_per_atom": 6.18, "band_gap_eV": 0.0, "states_at_fermi_level_per_eV_per_atom": 0.5, "unenhanced_sommerfeld_coefficient_mJ_per_K2_per_mol_of_atoms": 1.17, "density_g_per_cm3": 11.59, "volume_Å3_per_atom": 18.81, "magnetic_order": "none", "formation_energy_with_spin_orbit_eV_per_atom": -0.901, "band_gap_with_spin_orbit_eV": 0.0, "states_at_fermi_level_with_spin_orbit_per_eV_per_atom": 0.49, "dimensions_of_bonding": 3, "is_polar": false, "nearest_neighbours_Å": {"Ir–Ge": 2.49, "Ti–Ir": 2.56, "La–Ir": 3.21}, "neighbours": {"La": "8 Ir (4 at 3.21 and 4 at 3.36 Å), 6 Ge (4 at 3.23 and 2 at 3.43 Å) and 2 Ti at 3.43 Å [1 more Ge at 3.97 Å]", "Ti": "4 Ir at 2.56 Å, 4 Ge at 2.97 Å and 4 La at 3.43 Å [distorted cuboctahedron]", "Ir1 and Ir2": "4 Ge at 2.49 Å, 4 Ir at 2.97 Å and 4 La at 3.36 Å", "Ir3": "3 Ge (1 at 2.52 and 2 at 2.56 Å), 2 Ti at 2.56 Å and 4 La at 3.21 Å", "Ge1": "4 Ir at 2.56 Å, 4 Ti at 2.97 Å and 4 La at 3.43 Å [distorted cuboctahedron]", "Ge2": "5 Ir (4 at 2.49 and 1 at 2.52 Å) and 4 La at 3.23 Å"}, "lowest_mixture_of_other_formulas": [{"formula": "La3Ir4Ge4", "space_group": "Immm", "share_of_atoms": 0.55, "formation_energy_eV_per_atom": -0.922, "structure_is_by_analogy": true}, {"formula": "Ti3Ir4", "space_group": "P-1", "share_of_atoms": 0.233, "formation_energy_eV_per_atom": -0.93, "structure_is_by_analogy": true}, {"formula": "LaIrGe2", "space_group": "Cmcm", "share_of_atoms": 0.133, "formation_energy_eV_per_atom": -0.896, "structure_is_by_analogy": true}, {"formula": "LaIr2Ge2", "space_group": "P4/nmm", "share_of_atoms": 0.083, "formation_energy_eV_per_atom": -0.869, "structure_is_from": "the Materials Project"}], "energy_above_that_mixture_meV_per_atom": 8}, "notes_on_the_results": {"notes": ["The formation energy is relative to double hcp La, ω-Ti (lower in r²SCAN than its usual form), fcc Ir and diamond Ge.", "The relaxed crystal is itself among the listed phases, one from Alexandria.", "No lower state came from starting with parallel or opposed spins."]}, "run_times": {"relaxation_and_ground_state": ["The learned potential PET-MAD, first guess at the structure, which DFT may not use (10 atoms): 9 s on 4 vCPUs (AMD EPYC).", "r²SCAN single point, 8 runs (10 atoms): from 14 s (196 k-points, light settings) to 28 s (196 k-points, spin-polarised, light settings) on 4 vCPUs (AMD EPYC), summing to 2.8 min.", "r²SCAN single point, 3 runs (20 atoms, spin-polarised, light settings): from 18 s (100 k-points) to 35 s (128 k-points) on 16 vCPUs (AMD EPYC), summing to 77 s.", "r²SCAN relaxation (10 atoms, 196 k-points, 6 steps): 35 s on 4 vCPUs (AMD EPYC).", "r²SCAN single point with band energies (10 atoms, 256 k-points, bands at 126 k-points): 10 s on 16 vCPUs (AMD EPYC).", "r²SCAN single point with density of states (10 atoms, 147 k-points, 1,176-point k-mesh for the density of states): 30 s on 4 vCPUs (AMD EPYC).", "r²SCAN+SOC single point with density of states (10 atoms, 147 k-points, 1,176-point k-mesh for the density of states): 26 s on 16 vCPUs (AMD EPYC).", "Together these used 46 vCPU-minutes."]}}